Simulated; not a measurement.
{"formula": "KCd(OCN)3", "space_group": "Pnma", "property": "relaxed structure and formation energy", "method": {"name": "r²SCAN", "program": "dft", "known_error": "On compounds other than oxides and halides in our tests, it missed measured formation enthalpies by 0.06 eV per atom and volumes by 1.6% on average. Its competing phases and elements may have used any of our builds. Put on one zero, their energies agreed within 0.13 meV per atom in nine of ten, but about one magnetic run in fifty ended in another state."}, "notes": ["A learned potential took the relaxation's first steps, and DFT finished it. No distortion of lower symmetry was looked for, except any that an order of spins or orbitals brings, so the crystal may be unstable against one.", "The hull is built from a list of measured and predicted phases of these elements, in the same method. Most of those were relaxed by a learned potential and then loosely by DFT, which in a few left the potential's cell as it was.", "A label such as C1 counts that element's sites, in the structure's order.", "Our list of phases has no other structure of this formula, so none was compared.", "The gap in r²SCAN is typically 20 to 30% too narrow, by our tests."], "structure": {"cell": {"a": 10.065, "b": 3.68, "c": 18.256}, "sites": [["K", "4c", 0.0732, 0.25, 0.163], ["Cd", "4c", 0.1371, 0.25, 0.5442], ["C", "4c", 0.0794, 0.25, 0.3739], ["C", "4c", 0.1351, 0.25, 0.9717], ["C", "4c", 0.1491, 0.25, 0.7156], ["O", "4c", 0.0377, 0.25, 0.9346], ["O", "4c", 0.0884, 0.25, 0.7719], ["O", "4c", 0.1341, 0.25, 0.3166], ["N", "4c", 0.022, 0.25, 0.432], ["N", "4c", 0.2122, 0.25, 0.6602], ["N", "4c", 0.2323, 0.25, 0.0095]], "relaxed_in": "r²SCAN", "before_relaxation": {"source": "a calculated one from the Materials Project", "space_group": "Pnma", "cell": {"a": 10.224, "b": 3.773, "c": 18.555}, "sites": [["K", "4c", 0.0722, 0.25, 0.1647], ["Cd", "4c", 0.1378, 0.25, 0.5436], ["C", "4c", 0.084, 0.25, 0.3765], ["C", "4c", 0.1391, 0.25, 0.9704], ["C", "4c", 0.1475, 0.25, 0.7119], ["O", "4c", 0.0436, 0.25, 0.9323], ["O", "4c", 0.0828, 0.25, 0.7664], ["O", "4c", 0.1432, 0.25, 0.3209], ["N", "4c", 0.0227, 0.25, 0.4328], ["N", "4c", 0.2144, 0.25, 0.6584], ["N", "4c", 0.2341, 0.25, 0.0091]]}}, "values": {"formation_energy_eV_per_atom": -0.812, "energy_above_hull_meV_per_atom": 63, "cohesive_energy_eV_per_atom": 5.14, "band_gap_eV": 4.75, "gap_is_direct": false, "least_direct_gap_eV": 4.77, "density_g_per_cm3": 2.73, "volume_Å3_per_atom": 15.37, "magnetic_order": "none", "dimensions_of_bonding": 3, "is_polar": false, "nearest_neighbours_Å": {"C–O": 1.18, "C–N": 1.19, "Cd–N": 2.25, "K–O": 2.73}, "neighbours": {"K": "5 O (2 at 2.73, 2 at 2.79 and 1 at 2.87 Å) and 3 N (2 at 2.84 and 1 at 3.23 Å)", "Cd": "6 N (1 at 2.25, 3 at 2.35 and 2 at 2.48 Å) [CdN₆ octahedron, uneven bonds, angles 80 to 103°]", "C1, C2 and C3": "1 O at 1.18 to 1.20 Å and 1 N at 1.19 to 1.21 Å (O–C–N 179°)", "O1 and O2": "1 C at 1.19 to 1.20 Å and 2 K at 2.73 to 2.79 Å", "O3": "1 C at 1.18 Å and 1 K at 2.87 Å", "N1": "1 C at 1.21 Å and 3 Cd (1 at 2.35 and 2 at 2.48 Å)", "N2": "1 C at 1.19 Å, 1 Cd at 2.25 Å (C–N–Cd 128°) and 2 K at 2.84 Å", "N3": "1 C at 1.20 Å, 2 Cd at 2.35 Å and 1 K at 3.23 Å"}, "shortest_distances_of_other_pairs_Å": {"K–C": 3.48, "K–K": 3.68, "Cd–Cd": 3.68}, "lowest_mixture_of_other_formulas": [{"formula": "KCON", "space_group": "R-3c", "share_of_atoms": 0.364, "formation_energy_eV_per_atom": -1.138, "structure_is_from": "our own calculations"}, {"formula": "CdCO3", "space_group": "R-3c", "share_of_atoms": 0.303, "formation_energy_eV_per_atom": -1.508, "structure_is_from": "the Materials Project"}, {"formula": "N2", "space_group": "Pa-3", "share_of_atoms": 0.121, "formation_energy_eV_per_atom": -0.016, "structure_is_from": "the Materials Project"}, {"formula": "CdCN2", "space_group": "R-3m", "share_of_atoms": 0.121, "formation_energy_eV_per_atom": -0.021, "structure_is_from": "the Materials Project"}, {"formula": "C", "share_of_atoms": 0.091}], "energy_above_that_mixture_meV_per_atom": 63}, "measured": ["Measured: density 2.65 g/cm³."], "notes_on_the_results": {"notes": ["Through its 6 N, Cd shares edges with 4 Cd. That count leaves out K, C and O.", "The formation energy is relative to bcc K, hcp Cd, graphite, O₂ molecules and N₂ molecules.", "The relaxed crystal is itself among the listed phases, one from the Materials Project, and the Materials Project or the COD lists a sample in its space group.", "No moments survive from a start with parallel spins.", "The band gap is indirect, from a point near k = (0, 0.25, 0) to Γ. The least direct gap lies at Γ. Here k is in the reciprocal axes of the conventional cell."]}, "run_times": {"relaxation_and_ground_state": ["The learned potential PET-MAD, first guess at the structure, which DFT may not use (44 atoms): 16 s on 4 vCPUs (Intel Xeon).", "r²SCAN single point (44 atoms, 16 k-points, spin-polarised): 31 s on 4 vCPUs (Intel Xeon 6975P-C).", "r²SCAN single point (44 atoms, 72 k-points): 11 s on 16 vCPUs (AMD EPYC 9R45).", "r²SCAN relaxation (44 atoms, 16 k-points, 7 steps): 43 s on 4 vCPUs (Intel Xeon 6975P-C).", "r²SCAN single point with band energies, 2 runs (44 atoms, 16 k-points): 12 s (bands at 11 k-points) and 21 s (bands at 43 k-points) on 16 vCPUs (AMD EPYC).", "Together these used 18 vCPU-minutes."]}}